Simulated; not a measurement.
{"formula": "Y6CoS5", "space_group": "C2/m", "property": "band gap", "method": {"name": "HSE06, without phonons or spin–orbit coupling", "program": "dft", "known_error": "In our tests HSE06 and r²SCAN disagreed on which magnets are half-metals, as on Co₂MnSi and Co₂FeSi, and we have no test of one spin's gap against measurement."}, "notes": ["HSE06 exaggerates a metal's splitting of the spins, and can make a half-metal of one that really has no such gap, or no moments.", "The calculation keeps the crystal's symmetry, so it could miss a gap that needs orbitals or charges to order, or atoms to pair.", "The remaining notes are on the crystal's structure and ground state.", "r²SCAN can give a metal moments that are too large, or that the real one lacks, and can choose the wrong order."], "values": {"band_gap_eV": 0.0, "gap_of_one_spin_eV": 0.71}, "structure": {"cell": {"a": 6.845, "b": 11.832, "c": 6.819, "beta": 109.34}, "sites": [["Y", "4i", 0.2357, 0, 0.7613], ["Y", "8j", 0.2371, 0.1578, 0.2378], ["Co", "2a", 0, 0, 0], ["S", "2d", 0, 0.5, 0.5], ["S", "4g", 0, 0.3341, 0], ["S", "4h", 0, 0.1738, 0.5]], "relaxed_in": "r²SCAN", "starting_structure": "a calculated one from the Alexandria database"}, "ground_state": {"method": "r²SCAN", "program": "dft", "energy_above_hull_meV_per_atom": 0, "band_gap_eV": 0.0, "magnetic_order": "ferrimagnetic"}, "notes_on_the_results": {"notes": ["It is a half-metal in HSE06: the majority spin has a gap of 0.71 eV, with the Fermi level about 0.4 eV above the gap's lower edge.", "In r²SCAN it is a half-metal too."]}, "run_times": {"this_property": ["HSE06 single point with band energies, 2 runs (12 atoms, 4×4×4 k-mesh, bands at 12 k-points, spin-polarised): 68 to 93 s each on 16 vCPUs (AMD EPYC).", "PBEsol+U single point, 6 runs (12 atoms, 12 k-points, spin-polarised): 8 to 16 s each on 4 vCPUs (AMD EPYC), summing to 77 s.", "PBEsol+U search for the lowest filling of the orbitals (12 atoms, 12 k-points, spin-polarised, light settings): 52 s on 4 vCPUs (AMD EPYC).", "Together these used 52 vCPU-minutes."]}}